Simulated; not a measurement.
{"formula": "Li2ZnNpF8", "space_group": "Cmmm", "property": "magnetic ground state among collinear orders", "method": {"name": "r²SCAN", "program": "dft", "known_error": "On compounds of Ce, Yb and the actinides in our tests, it told rightly whether a magnet has a net moment or is an antiferromagnet in 29 of 41, and gave moments to 30 of 43 that have no magnetic order."}, "notes": ["The moments are spins alone, and a site's is that within a sphere whose radius is about 0.4 of its atom's shortest bond.", "A partly filled 5f shell has several states in r²SCAN, and a calculation can end in one that is up to 0.1 eV per atom above the lowest, with another gap and another ranking of the magnetic orders.", "The moments on neptunium are the spins alone, without the orbital moment, which opposes the spin and is usually as large or larger. The real moments on neptunium, and their order, may be quite different, or they may vanish.", "r²SCAN puts the filled 5f levels of neptunium too high and the empty ones too low, so the real gap may be much wider than r²SCAN's, as it was by 1.5 to 2 eV in our tests of three dioxides."], "caution": "Some of these results are doubtful; see the notes after them.", "structure": {"cell": {"a": 6.445, "b": 6.701, "c": 6.864}, "sites": [["Li", "4k", 0, 0, 0.1902], ["Zn", "2b", 0.5, 0, 0], ["Np", "2c", 0.5, 0, 0.5], ["F", "4i", 0, 0.2122, 0], ["F", "4j", 0, 0.1858, 0.5], ["F", "8o", 0.2927, 0, 0.2429]], "relaxed_in": "r²SCAN", "starting_structure": "a calculated one from the Alexandria database"}, "values": {"magnetic_order": "ferromagnetic", "kind_of_order_is_decided_in_this_method": false, "net_moment_μB_per_formula_unit": 3.0, "magnetisation_T": 0.24, "site_moments_μB": {"Np": 2.52}, "list_of_orders": [{"order": "spins opposed in half of the Np–Np pairs at 4.65 Å and all at 6.86 Å", "energy_meV_per_magnetic_atom": -0.3}, {"order": "spins opposed in half of the Np–Np pairs at 4.65 Å and none at 6.86 Å", "energy_meV_per_magnetic_atom": -0.2}, {"order": "spins opposed in all of the Np–Np pairs at 4.65 Å and all at 6.86 Å", "energy_meV_per_magnetic_atom": -0.2}, {"order": "spins opposed in all of the Np–Np pairs at 4.65 Å and none at 6.86 Å", "energy_meV_per_magnetic_atom": 0.0}, {"order": "parallel spins", "energy_meV_per_magnetic_atom": 0}]}, "ground_state": {"method": "r²SCAN", "program": "dft", "energy_above_hull_meV_per_atom": null}, "notes_on_the_results": {"notes": ["By their coarse meshes of k-points, the list's energies can be several meV off.", "The lowest orders that were compared lie within 1 meV per magnetic atom of each other, so in this method the crystal would order only below about 10 K, if at all, unless other pairs of spins couple more strongly.", "The magnetic order is undecided, since the lowest states are too close to rank with confidence. One of them has opposed spins and no net moment, and the values are for another.", "No state is clearly lower than this one, of those found from seven collinear starts. The list's distances and energies, per Np, are from rougher runs with fewer k-points, on the structure relaxed from parallel spins. With the full k-points, and relaxed only where that promised a gain, the best other state lies 0.2 meV per Np lower. That is so slight that parallel spins are shown by convention. The list leaves out further states, from 0.0 up.", "The f electrons can settle in several states here, and a plain start needn't reach the lowest. So after a first relaxation and search of the magnetic orders, the DFT code searched for it, on coarse settings and with no symmetry imposed. The r²SCAN structure and order were then found again, starting from that search's orbitals. A lower state may still exist, as in a larger cell. The starts and orders that this record tells of are the second search's. Each search of the orbitals was also tried with a negligible U, of 10⁻⁶ eV, which can change where it ends. The crystal isn't compared with competing phases, since their orbitals weren't searched in that way. The ground state wasn't run with spin–orbit coupling, since such a run can't be started from chosen orbitals here."]}}